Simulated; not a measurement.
{"formula": "Ce6Mg23Sb", "space_group": "Fm-3m", "property": "magnetic moments under pressure", "method": {"name": "r²SCAN, from cells of slightly less and more volume with the shape and atoms relaxed, at 0 K", "program": "dft", "known_error": "In our tests of r²SCAN on three strongly magnetic metals, the net moment's fall with pressure was within 12% of the measured one in two of them, but three times too small in YFe₂, and in 29 crystals whose d ln m/d ln V was 1 or more, another meta-GGA found no magnetic order in half, and typically differed by a factor of two in the rest."}, "notes": ["The values leave out spin–orbit coupling.", "The remaining notes are on the crystal's structure and ground state.", "r²SCAN leaves the 4f electron of trivalent Ce at the Fermi level, which can make an insulator a metal. A partly filled 4f shell has several states in r²SCAN, and a calculation can end in one that is up to 0.1 eV per atom above the lowest.", "r²SCAN can give a metal moments that are too large, or that the real one lacks, and can choose the wrong order."], "caution": "Some of these results are doubtful; see the notes after them.", "values": {"log_moment_slope_with_log_volume": 0.26, "hydrostatic_bulk_modulus_GPa": 39.0}, "structure": {"cell": {"a": 14.627}, "sites": [["Ce", "24e", 0.284, 0, 0], ["Mg", "4a", 0, 0, 0], ["Mg", "24d", 0, 0.25, 0.25], ["Mg", "32f", 0.1232, 0.1232, 0.1232], ["Mg", "32f", 0.3291, 0.3291, 0.3291], ["Sb", "4b", 0.5, 0.5, 0.5]], "relaxed_in": "r²SCAN", "starting_structure": "a measured one from the Crystallography Open Database"}, "ground_state": {"method": "r²SCAN", "program": "dft", "energy_above_hull_meV_per_atom": 0, "magnetic_order": "ferrimagnetic", "kind_of_order_is_decided_in_this_method": false}, "notes_on_the_results": {"notes": ["With 2% less and more volume (steps of 0.02 in ln V), and the shape and atoms relaxed, in the same magnetic order, the pressure changes by +0.81 and −0.75 GPa, which is a bulk modulus of 39.0 GPa.", "The integral of the spin density's size, which is 0.27 μB per atom, changes by −0.51% when squeezed and by +0.54% when stretched, so d ln m/d ln V is 0.26. The net moment changes by −0.011 and +0.010 μB per formula unit.", "Its elastic constants didn't settle whether the structure is mechanically stable, and these results are for it with its symmetry kept.", "The remaining notes are on the crystal's structure and ground state.", "The magnetic order is undecided, since the lowest states are too close to rank with confidence.", "A further run with spin–orbit coupling ended with markedly other moments than the ground state's, which may or may not be the coupling's doing."]}, "run_times": {"this_property": ["r²SCAN relaxation in a fixed cell, 4 runs (30 atoms, 5×5×5 k-mesh, spin-polarised): from 2.4 min (1 step) to 5.2 min (4 steps) on 16 vCPUs (AMD EPYC), summing to 15 min.", "r²SCAN relaxation in a fixed cell (30 atoms, 5×5×5 k-mesh, spin-polarised, 3 steps): 17 min on 32 vCPUs (AMD EPYC).", "r²SCAN relaxation in a fixed cell, with its SCF unconverged (30 atoms, 5×5×5 k-mesh, spin-polarised): 5.3 min on 16 vCPUs (AMD EPYC).", "Together these used 14 vCPU-hours."]}}